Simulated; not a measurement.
{"formula": "Ni3Cu", "space_group": "P6_3/mmc", "property": "magnetic moments under pressure", "method": {"name": "r²SCAN, from cells of slightly less and more volume with the shape and atoms relaxed, at 0 K", "program": "dft", "known_error": "In our tests of r²SCAN on three strongly magnetic metals, the net moment's fall with pressure was within 12% of the measured one in two of them, but three times too small in YFe₂, and in 29 crystals whose d ln m/d ln V was 1 or more, another meta-GGA found no magnetic order in half, and typically differed by a factor of two in the rest."}, "notes": ["The remaining notes are on the crystal's structure and ground state.", "r²SCAN can give a metal moments that are too large, or that the real one lacks, and can choose the wrong order."], "caution": "The crystal's structure or ground state is in some doubt; see the notes after the results.", "structure": {"cell": {"a": 4.935, "c": 4.069}, "sites": [["Ni", "6h", 0.8346, 0.6692, 0.25], ["Cu", "2c", "1/3", "2/3", 0.25]], "relaxed_in": "r²SCAN", "starting_structure": "a calculated one from the Alexandria database"}, "values": {"log_moment_slope_with_log_volume": 1.33, "hydrostatic_bulk_modulus_GPa": 202}, "ground_state": {"method": "r²SCAN", "program": "dft", "energy_above_hull_meV_per_atom": 67, "magnetic_order": "ferromagnetic"}, "notes_on_the_results": {"notes": ["With 2% less and more volume (steps of 0.02 in ln V), and the shape and atoms relaxed, in the same magnetic order, the pressure changes by +4.25 and −3.83 GPa, which is a bulk modulus of 202 GPa. Each 1% of volume changes a by 0.34% and c by 0.32%.", "The integral of the spin density's size, which is 0.54 μB per atom, changes by −2.50% when squeezed and by +2.81% when stretched, so d ln m/d ln V is 1.33. The net moment changes by −0.041 and +0.048 μB per formula unit.", "The remaining notes are on the crystal's structure and ground state.", "Another structure of this formula, one from Alexandria in space group R-3m, lies 41 meV per atom below the crystal."]}, "run_times": {"this_property": ["r²SCAN relaxation in a fixed cell, 5 runs (8 atoms, 1,200 k-points, spin-polarised): from 9 s (1 step) to 22 s (3 steps) on 16 vCPUs (AMD EPYC), summing to 82 s."]}}